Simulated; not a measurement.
{"formula": "Lu2Si2O7", "space_group": "C2/m", "property": "band gap", "method": {"name": "HSE06, without phonons or spin–orbit coupling, but for the values that name the coupling", "program": "dft"}, "structure": {"cell": {"a": 6.758, "b": 8.83, "c": 4.727, "beta": 102.08}, "sites": [["Lu", "4g", 0, 0.3075, 0], ["Si", "4i", 0.22, 0, 0.4114], ["O", "2c", 0, 0, 0.5], ["O", "4i", 0.3846, 0, 0.7154], ["O", "8j", 0.2362, 0.1516, 0.2197]], "relaxed_in": "r²SCAN", "starting_structure": "a measured one from the Crystallography Open Database"}, "values": {"band_gap_eV": 6.54, "gap_type": "direct", "valence_top_at": "Γ", "conduction_bottom_at": "Γ", "least_direct_gap_eV": 6.54, "band_gap_with_spin_orbit_eV": 6.46}, "measured": ["The measured optical gap is 7.15 eV, at the exciton peak, at 10 K, by luminescence excitation spectroscopy, on a single crystal, taken here to be of the form with space group C2/m (Pfeiffer et al., Physical Review B, 2005).", "A measured optical gap includes the effect of vibrations, which usually narrow it, by as much as 1 eV in the widest gaps. The exciton's binding lowers it too, and only some calculations include that. It can lie above a calculated one where the gap is indirect or forbidden, or where it is read from a Tauc plot, which depends on the kind of transition that is assumed."], "ground_state": {"method": "r²SCAN", "program": "dft", "energy_above_hull_meV_per_atom": 0, "band_gap_eV": 5.31, "magnetic_order": "none"}, "notes_on_the_results": {"notes": ["The gap with spin–orbit coupling is HSE06's, less the 0.08 eV that the coupling takes from the gap in r²SCAN on this structure."], "on_the_method": {"known_error": "In our tests on 19 crystals other than halides to which it gave over 6 eV, HSE06 missed the measured gap, mostly an edge of absorption, by 0.65 eV on average, and was usually too narrow."}}, "run_times": {"this_property": ["HSE06 single point with band energies (11 atoms, 36 k-points, bands at 2 k-points): 16 s on 16 vCPUs (AMD EPYC).", "r²SCAN+SOC single point with band energies (11 atoms, 75 k-points, with a search for the band edges): 85 s on 16 vCPUs (AMD EPYC).", "Together these used 27 vCPU-minutes.", "Of these, the runs added for a study of the band edges with spin–orbit coupling used 23 vCPU-minutes."]}}